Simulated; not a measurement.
{"material": "amorphous Si₀.₉Al₀.₁O₁.₉₅ on GaSb", "family": "amorphous insulators on silicon, germanium and other cubic channels", "design": {"channel": "GaSb", "host": "Si", "guest": "Al", "share": 0.1, "nitrogen": 0}, "what": "one periodic stack of amorphous Si₀.₉Al₀.₁O₁.₉₅ and GaSb(001), with two interfaces", "formula": "Al6Ga48O129Sb40Si54", "method": "A stack is periodic, with two abrupt interfaces on GaSb(001), and has no native oxide, interlayer, hydrogen or fixed charge. Both of the channel's faces end in Ga. The insulator has just enough extra anions to take the electrons of the faces' cut bonds. The insulator was melted and quenched between the faces by the learned potential PET-MAD, with every mass set to 25 u, under restraints that keep the channel whole, its back bonds free of anions, the anions apart and the film unpolarised. Then r²SCAN relaxed it for up to about eight steps at one k-point, with the channel's inner planes held, and lined up the two sides by the potentials at their atoms. The insulator's edges are medians over 6 cells of the glass alone, which PET-MAD quenched and r²SCAN relaxed. They are from PBE0 with 1/ε∞ of exact exchange, in one snapshot of PET-MAD's zero-point and 300 K vibrations. The channel's edges are HSE06's at r²SCAN's lattice, with the valence edge raised as spin–orbit coupling raises r²SCAN's. The code is our DFT code, but for the channel's lattice and spin–orbit shift and the glass's ε∞, which are VASP's.", "check_against_measurements": {"summary": "This method failed its check, against internal photoemission from one group on 12 channels and photoemission from seven groups on silicon. Between channels, a change in the insulator's conduction edge over the channel's valence edge was 0.68 eV off (root mean square), where 0.5 was allowed and predicting no change gives 0.70. A change of insulator was 0.69 eV off for electrons, against 0.64, and 0.87 for holes, against 0.92. Without silica, both were about twice as far off as predicting no change. Against internal photoemission, the conduction edges of insulators other than silica lay 0.5 eV too low on silicon, on average, and 0.5 eV too high on germanium. Barriers for holes were 0.7 eV too high on average, and Al₂O₃'s and HfO₂'s on silicon 0.9 to 2.3 eV too high. Nine of the alloy channels weren't compared, SiGe among them. The channel's gap, which the barrier for electrons subtracts, is unchecked, as are the density, the permittivity and the bonds.", "properties": {}}, "caveats": ["The potential feels no long-range field, and it sets where the ions near the interface end up, and so the interface's dipole. Melting eight pairs again in r²SCAN moved their mean barriers by up to 0.7 eV, and the standard errors leave that out.", "A stack has a gap if r²SCAN gives it over 0.3 eV at its one k-point. The others are averaged in, and the mean is unsound if they are the majority.", "By our own rule, a cell is partly crystallised if its cations' strongest Bragg peak is over half a perfect crystal's. Glassy ones have 0.15 to 0.4 of it, and some lie between.", "The hybrid's gaps of these glasses can miss those of real films by about 2 eV either way. Silica's is 9.9 eV against a measured 8.9 (Afanas'ev and Stesmans, 2000)."], "this_stack": {"electron_barrier_ev": 4.344, "hole_barrier_ev": 4.458, "r2scan_gap_at_one_k_point_ev": 0.102}, "mean_of_all_stacks": {"electron_barrier_ev": 4.138, "hole_barrier_ev": 4.665, "percent_with_a_gap": 60.0}, "partly_crystallised": false, "strongest_bragg_peak_of_the_cations": 0.137, "mean_atom_of_the_channel_faces": {"bonds_to_insulator_anions": 1.688, "bonds_to_insulator_cations": 0.0, "bonds_along_the_face": 0.125, "share_with_under_four_bonds": 0.188}, "largest_force_left_ev_angstrom": 0.044, "quench_ps": 13.8, "structure_from_learned_potential": {"lattice_angstrom": [[12.272, 0.0, 0.0], [0.0, 12.272, 0.0], [0.0, 0.0, 34.587]], "sites_fractional": [["Ga", 0.983, 0.9797, 0.4395], ["Ga", 0.2359, 0.2468, 0.4409], ["Ga", 0.0622, 0.5622, 0.4529], ["Ga", 0.2467, 0.752, 0.4323], ["Ga", 0.5436, 0.0201, 0.4475], ["Ga", 0.7507, 0.2374, 0.4446], ["Ga", 0.5201, 0.5164, 0.4562], ["Ga", 0.7744, 0.7834, 0.4484], ["Sb", 0.124, 0.3935, 0.4021], ["Sb", 0.3846, 0.1246, 0.4043], ["Sb", 0.1149, 0.874, 0.3919], ["Sb", 0.3878, 0.6158, 0.4018], ["Sb", 0.6229, 0.3761, 0.406], ["Sb", 0.8826, 0.1309, 0.3972], ["Sb", 0.6281, 0.8743, 0.3995], ["Sb", 0.8866, 0.6296, 0.4078], ["Ga", 0.0072, 0.2591, 0.3551], ["Ga", 0.2521, 0.0034, 0.3559], ["Ga", 0.9923, 0.744, 0.3535], ["Ga", 0.2567, 0.5014, 0.3559], ["Ga", 0.4997, 0.2539, 0.3573], ["Ga", 0.7535, 0.0021, 0.3552], ["Ga", 0.4992, 0.7467, 0.356], ["Ga", 0.7521, 0.5018, 0.3599], ["Sb", 0.125, 0.125, 0.3105], ["Sb", 0.375, 0.375, 0.3105], ["Sb", 0.125, 0.625, 0.3105], ["Sb", 0.375, 0.875, 0.3105], ["Sb", 0.625, 0.125, 0.3105], ["Sb", 0.875, 0.375, 0.3105], ["Sb", 0.625, 0.625, 0.3105], ["Sb", 0.875, 0.875, 0.3105], ["Ga", 0.0, 0.0, 0.2661], ["Ga", 0.25, 0.25, 0.2661], ["Ga", 0.0, 0.5, 0.2661], ["Ga", 0.25, 0.75, 0.2661], ["Ga", 0.5, 0.0, 0.2661], ["Ga", 0.75, 0.25, 0.2661], ["Ga", 0.5, 0.5, 0.2661], ["Ga", 0.75, 0.75, 0.2661], ["Sb", 0.125, 0.375, 0.2218], ["Sb", 0.375, 0.125, 0.2218], ["Sb", 0.125, 0.875, 0.2218], ["Sb", 0.375, 0.625, 0.2218], ["Sb", 0.625, 0.375, 0.2218], ["Sb", 0.875, 0.125, 0.2218], ["Sb", 0.625, 0.875, 0.2218], ["Sb", 0.875, 0.625, 0.2218], ["Ga", 0.0, 0.25, 0.1774], ["Ga", 0.25, 0.0, 0.1774], ["Ga", 0.0, 0.75, 0.1774], ["Ga", 0.25, 0.5, 0.1774], ["Ga", 0.5, 0.25, 0.1774], ["Ga", 0.75, 0.0, 0.1774], ["Ga", 0.5, 0.75, 0.1774], ["Ga", 0.75, 0.5, 0.1774], ["Sb", 0.125, 0.125, 0.1331], ["Sb", 0.375, 0.375, 0.1331], ["Sb", 0.125, 0.625, 0.1331], ["Sb", 0.375, 0.875, 0.1331], ["Sb", 0.625, 0.125, 0.1331], ["Sb", 0.875, 0.375, 0.1331], ["Sb", 0.625, 0.625, 0.1331], ["Sb", 0.875, 0.875, 0.1331], ["Ga", 0.9933, 0.0065, 0.0873], ["Ga", 0.2456, 0.258, 0.0874], ["Ga", 0.9984, 0.4959, 0.0868], ["Ga", 0.2448, 0.7538, 0.0915], ["Ga", 0.4871, 0.0114, 0.09], ["Ga", 0.7562, 0.2471, 0.0887], ["Ga", 0.4943, 0.5026, 0.0899], ["Ga", 0.7462, 0.7564, 0.0902], ["Sb", 0.1228, 0.3746, 0.0385], ["Sb", 0.3545, 0.1226, 0.0437], ["Sb", 0.1161, 0.8689, 0.047], ["Sb", 0.3546, 0.6194, 0.0494], ["Sb", 0.6261, 0.3783, 0.0506], ["Sb", 0.8763, 0.1305, 0.0392], ["Sb", 0.6028, 0.8694, 0.0529], ["Sb", 0.872, 0.6328, 0.0472], ["Ga", 0.008, 0.25, 0.9878], ["Ga", 0.2641, 0.9521, 0.0023], ["Ga", 0.0523, 0.6885, 0.0106], ["Ga", 0.2001, 0.5509, 0.9987], ["Ga", 0.5276, 0.2188, 0.0166], ["Ga", 0.7004, 0.0248, 0.013], ["Ga", 0.4536, 0.7668, 0.0083], ["Ga", 0.7178, 0.5342, 0.0095], ["O", 0.4756, 0.5127, 0.8862], ["Si", 0.3053, 0.6779, 0.9331], ["Si", 0.7901, 0.6073, 0.7716], ["O", 0.0228, 0.8108, 0.6052], ["O", 0.842, 0.1982, 0.9025], ["O", 0.7362, 0.3065, 0.8486], ["O", 0.5587, 0.7489, 0.5356], ["Si", 0.7755, 0.0207, 0.489], ["O", 0.3168, 0.3425, 0.7336], ["Si", 0.6544, 0.4966, 0.582], ["Si", 0.1223, 0.2162, 0.5287], ["O", 0.9338, 0.5783, 0.9433], ["O", 0.0632, 0.4608, 0.7153], ["O", 0.2561, 0.1394, 0.9121], ["O", 0.3913, 0.6522, 0.5715], ["Si", 0.253, 0.7016, 0.849], ["Si", 0.2657, 0.648, 0.5883], ["Si", 0.5572, 0.3576, 0.7741], ["O", 0.4609, 0.4523, 0.4988], ["O", 0.227, 0.7813, 0.9408], ["O", 0.6748, 0.5079, 0.8662], ["O", 0.902, 0.0841, 0.681], ["O", 0.3502, 0.1887, 0.6033], ["O", 0.5941, 0.787, 0.7113], ["O", 0.0945, 0.9888, 0.8962], ["O", 0.4607, 0.117, 0.89], ["O", 0.346, 0.1919, 0.6781], ["O", 0.9969, 0.2592, 0.5303], ["Si", 0.06, 0.2687, 0.8361], ["O", 0.8265, 0.7321, 0.7817], ["O", 0.8729, 0.7254, 0.6474], ["O", 0.4422, 0.7928, 0.6556], ["Si", 0.3485, 0.4467, 0.7584], ["Si", 0.6538, 0.9914, 0.7431], ["O", 0.0365, 0.5113, 0.5764], ["Si", 0.0705, 0.5866, 0.5396], ["O", 0.7603, 0.4292, 0.5938], ["Si", 0.4693, 0.3802, 0.5372], ["Si", 0.778, 0.7986, 0.628], ["O", 0.8711, 0.1019, 0.5017], ["O", 0.239, 0.768, 0.7365], ["O", 0.678, 0.886, 0.7696], ["O", 0.7964, 0.538, 0.8102], ["O", 0.4996, 0.2397, 0.7672], ["Si", 0.0136, 0.5464, 0.7457], ["O", 0.8161, 0.992, 0.929], ["O", 0.8443, 0.7761, 0.9504], ["Si", 0.7821, 0.8498, 0.7945], ["O", 0.3232, 0.9942, 0.6396], ["Si", 0.8029, 0.0726, 0.8925], ["O", 0.3784, 0.3137, 0.9132], ["O", 0.0705, 0.1665, 0.8648], ["Si", 0.9351, 0.1782, 0.7119], ["O", 0.3107, 0.4123, 0.8026], ["O", 0.579, 0.7069, 0.8594], ["Si", 0.6326, 0.3816, 0.8573], ["O", 0.0591, 0.0076, 0.814], ["O", 0.54, 0.9225, 0.8619], ["Si", 0.872, 0.2272, 0.5197], ["Al", 0.5586, 0.4727, 0.6638], ["Al", 0.1349, 0.8336, 0.9059], ["O", 0.793, 0.2234, 0.5566], ["O", 0.1372, 0.3819, 0.8482], ["O", 0.6802, 0.092, 0.4659], ["O", 0.8812, 0.5543, 0.7428], ["O", 0.6599, 0.7564, 0.6412], ["O", 0.1904, 0.636, 0.5491], ["O", 0.8491, 0.4173, 0.8983], ["Si", 0.3214, 0.6895, 0.7613], ["O", 0.7547, 0.7518, 0.5064], ["O", 0.6173, 0.1312, 0.992], ["O", 0.6713, 0.8413, 0.911], ["O", 0.1709, 0.224, 0.4853], ["O", 0.7633, 0.4625, 0.9667], ["O", 0.1559, 0.6715, 0.461], ["O", 0.6137, 0.2678, 0.6176], ["O", 0.4398, 0.3956, 0.6738], ["O", 0.526, 0.1023, 0.8212], ["O", 0.056, 0.6712, 0.7437], ["Si", 0.9077, 0.6946, 0.9201], ["O", 0.0177, 0.7599, 0.9123], ["O", 0.7631, 0.796, 0.5813], ["Si", 0.0922, 0.5168, 0.6184], ["O", 0.3148, 0.237, 0.8477], ["O", 0.2176, 0.3591, 0.6725], ["O", 0.1881, 0.9864, 0.9594], ["O", 0.4241, 0.253, 0.5322], ["O", 0.0495, 0.6185, 0.6443], ["O", 0.2909, 0.5624, 0.7508], ["O", 0.123, 0.0911, 0.5436], ["Si", 0.0197, 0.8147, 0.5583], ["Si", 0.3566, 0.199, 0.8907], ["O", 0.4809, 0.4563, 0.7583], ["Si", 0.614, 0.174, 0.6493], ["O", 0.6845, 0.1029, 0.7691], ["O", 0.6786, 0.4202, 0.6854], ["O", 0.5217, 0.0214, 0.7467], ["O", 0.3636, 0.7923, 0.5138], ["O", 0.1859, 0.8089, 0.8602], ["Si", 0.0816, 0.5137, 0.8333], ["Si", 0.9939, 0.9854, 0.7723], ["O", 0.2522, 0.5651, 0.9498], ["O", 0.0692, 0.9894, 0.48], ["O", 0.2059, 0.2816, 0.5568], ["O", 0.8332, 0.264, 0.7167], ["O", 0.5919, 0.6145, 0.0063], ["Si", 0.2445, 0.3171, 0.8213], ["O", 0.9938, 0.6958, 0.5403], ["O", 0.0461, 0.4105, 0.6413], ["O", 0.2522, 0.7593, 0.6131], ["Si", 0.6452, 0.6693, 0.5165], ["O", 0.5956, 0.3908, 0.5548], ["O", 0.7082, 0.9017, 0.9837], ["O", 0.8787, 0.9363, 0.787], ["Al", 0.7056, 0.3028, 0.582], ["O", 0.3969, 0.8978, 0.9973], ["O", 0.4318, 0.8666, 0.5811], ["Si", 0.8445, 0.302, 0.874], ["O", 0.3828, 0.399, 0.5734], ["O", 0.0668, 0.1619, 0.9504], ["O", 0.619, 0.6202, 0.9273], ["O", 0.632, 0.2171, 0.694], ["O", 0.0639, 0.8935, 0.7495], ["Si", 0.5523, 0.0542, 0.8631], ["O", 0.331, 0.6748, 0.8867], ["O", 0.9155, 0.8843, 0.5418], ["Si", 0.5654, 0.6718, 0.7323], ["Si", 0.3775, 0.1123, 0.6412], ["Al", 0.3529, 0.8606, 0.6231], ["O", 0.8269, 0.6651, 0.8854], ["O", 0.5558, 0.3771, 0.8206], ["O", 0.8146, 0.9191, 0.641], ["O", 0.3114, 0.7147, 0.8074], ["Si", 0.3375, 0.3216, 0.6867], ["Si", 0.5836, 0.5953, 0.8844], ["O", 0.9732, 0.1028, 0.7503], ["O", 0.4813, 0.9656, 0.4898], ["O", 0.7231, 0.9532, 0.5248], ["Si", 0.7095, 0.3153, 0.7108], ["O", 0.8387, 0.9268, 0.4613], ["Si", 0.151, 0.08, 0.9308], ["O", 0.335, 0.8673, 0.4451], ["O", 0.0647, 0.7982, 0.6823], ["O", 0.4525, 0.6933, 0.7548], ["Si", 0.0281, 0.0416, 0.8573], ["Si", 0.1073, 0.7836, 0.7266], ["O", 0.723, 0.1047, 0.6395], ["Si", 0.3339, 0.2731, 0.5684], ["Al", 0.5284, 0.5852, 0.9628], ["Si", 0.1466, 0.985, 0.517], ["O", 0.4859, 0.4487, 0.9584], ["O", 0.0375, 0.253, 0.698], ["O", 0.5799, 0.3368, 0.8972], ["O", 0.0562, 0.4994, 0.7881], ["O", 0.9774, 0.5298, 0.8583], ["O", 0.0456, 0.5147, 0.5018], ["O", 0.6759, 0.3505, 0.7555], ["O", 0.1448, 0.2484, 0.8003], ["O", 0.5779, 0.5272, 0.6175], ["O", 0.7372, 0.8484, 0.839], ["Si", 0.006, 0.7408, 0.6446], ["O", 0.678, 0.0779, 0.8774], ["O", 0.4228, 0.6876, 0.9586], ["Si", 0.8774, 0.4573, 0.9445], ["O", 0.2738, 0.9877, 0.5053], ["O", 0.6185, 0.6185, 0.4749], ["O", 0.9361, 0.3041, 0.8396], ["O", 0.8188, 0.3002, 0.4853], ["Si", 0.4756, 0.4038, 0.9151], ["O", 0.1259, 0.877, 0.543], ["O", 0.7195, 0.9871, 0.7036], ["Si", 0.7604, 0.8754, 0.9426], ["Si", 0.5546, 0.7466, 0.6679], ["Si", 0.0899, 0.3678, 0.6826], ["Si", 0.7904, 0.8477, 0.5402], ["Si", 0.3645, 0.9037, 0.4887], ["Si", 0.4355, 0.7663, 0.5521], ["Si", 0.5528, 0.1225, 0.7761], ["O", 0.6643, 0.615, 0.7553], ["Al", 0.8348, 0.5483, 0.8577], ["O", 0.682, 0.5868, 0.5498], ["O", 0.2232, 0.5423, 0.6141], ["O", 0.5435, 0.6128, 0.6882], ["O", 0.5091, 0.0969, 0.6464], ["O", 0.8979, 0.0328, 0.8625], ["O", 0.1786, 0.5921, 0.8446], ["Si", 0.7915, 0.0249, 0.6663], ["O", 0.9581, 0.3677, 0.9616], ["Si", 0.6326, 0.8274, 0.8668]]}, "structure_after_r2scan": {"lattice_angstrom": [[12.272, 0.0, 0.0], [0.0, 12.272, 0.0], [0.0, 0.0, 34.587]], "sites_fractional": [["Ga", 0.9854, 0.9772, 0.439], ["Ga", 0.2369, 0.2418, 0.4397], ["Ga", 0.061, 0.5554, 0.4488], ["Ga", 0.2439, 0.7549, 0.4315], ["Ga", 0.5432, 0.0163, 0.4461], ["Ga", 0.7499, 0.2301, 0.4417], ["Ga", 0.5204, 0.5111, 0.4528], ["Ga", 0.7742, 0.7784, 0.4445], ["Sb", 0.1291, 0.3908, 0.4009], ["Sb", 0.3866, 0.1236, 0.4038], ["Sb", 0.1137, 0.8753, 0.389], ["Sb", 0.3871, 0.6172, 0.4014], ["Sb", 0.624, 0.3719, 0.404], ["Sb", 0.8859, 0.1275, 0.3956], ["Sb", 0.628, 0.8723, 0.3983], ["Sb", 0.8856, 0.626, 0.4063], ["Ga", 0.0085, 0.2601, 0.3549], ["Ga", 0.2541, 0.0044, 0.3557], ["Ga", 0.99, 0.7416, 0.353], ["Ga", 0.2579, 0.5034, 0.3553], ["Ga", 0.4993, 0.2532, 0.3565], ["Ga", 0.7532, 0.0007, 0.3548], ["Ga", 0.4986, 0.7465, 0.3557], ["Ga", 0.7519, 0.5013, 0.3593], ["Sb", 0.125, 0.125, 0.3105], ["Sb", 0.375, 0.375, 0.3105], ["Sb", 0.125, 0.625, 0.3105], ["Sb", 0.375, 0.875, 0.3105], ["Sb", 0.625, 0.125, 0.3105], ["Sb", 0.875, 0.375, 0.3105], ["Sb", 0.625, 0.625, 0.3105], ["Sb", 0.875, 0.875, 0.3105], ["Ga", 0.0, 0.0, 0.2661], ["Ga", 0.25, 0.25, 0.2661], ["Ga", 0.0, 0.5, 0.2661], ["Ga", 0.25, 0.75, 0.2661], ["Ga", 0.5, 0.0, 0.2661], ["Ga", 0.75, 0.25, 0.2661], ["Ga", 0.5, 0.5, 0.2661], ["Ga", 0.75, 0.75, 0.2661], ["Sb", 0.125, 0.375, 0.2218], ["Sb", 0.375, 0.125, 0.2218], ["Sb", 0.125, 0.875, 0.2218], ["Sb", 0.375, 0.625, 0.2218], ["Sb", 0.625, 0.375, 0.2218], ["Sb", 0.875, 0.125, 0.2218], ["Sb", 0.625, 0.875, 0.2218], ["Sb", 0.875, 0.625, 0.2218], ["Ga", 0.0, 0.25, 0.1774], ["Ga", 0.25, 0.0, 0.1774], ["Ga", 0.0, 0.75, 0.1774], ["Ga", 0.25, 0.5, 0.1774], ["Ga", 0.5, 0.25, 0.1774], ["Ga", 0.75, 0.0, 0.1774], ["Ga", 0.5, 0.75, 0.1774], ["Ga", 0.75, 0.5, 0.1774], ["Sb", 0.125, 0.125, 0.1331], ["Sb", 0.375, 0.375, 0.1331], ["Sb", 0.125, 0.625, 0.1331], ["Sb", 0.375, 0.875, 0.1331], ["Sb", 0.625, 0.125, 0.1331], ["Sb", 0.875, 0.375, 0.1331], ["Sb", 0.625, 0.625, 0.1331], ["Sb", 0.875, 0.875, 0.1331], ["Ga", 0.9936, 0.0062, 0.086], ["Ga", 0.2447, 0.2571, 0.0862], ["Ga", 0.9984, 0.4941, 0.0855], ["Ga", 0.2466, 0.7517, 0.0906], ["Ga", 0.4891, 0.0085, 0.0902], ["Ga", 0.7585, 0.2456, 0.0869], ["Ga", 0.4945, 0.5022, 0.0891], ["Ga", 0.7472, 0.7548, 0.0898], ["Sb", 0.1224, 0.372, 0.035], ["Sb", 0.3583, 0.1193, 0.0427], ["Sb", 0.1205, 0.8705, 0.0456], ["Sb", 0.3555, 0.617, 0.0465], ["Sb", 0.6262, 0.378, 0.0485], ["Sb", 0.8739, 0.124, 0.0353], ["Sb", 0.603, 0.8657, 0.0507], ["Sb", 0.8683, 0.6291, 0.0444], ["Ga", 0.0082, 0.243, 0.9822], ["Ga", 0.2709, 0.9513, 0.9995], ["Ga", 0.0532, 0.6893, 0.0116], ["Ga", 0.1967, 0.5516, 0.9957], ["Ga", 0.531, 0.2157, 0.0148], ["Ga", 0.6967, 0.0159, 0.0075], ["Ga", 0.4569, 0.7614, 0.0039], ["Ga", 0.7156, 0.5286, 0.0043], ["O", 0.4747, 0.5003, 0.8757], ["Si", 0.3034, 0.6742, 0.9289], ["Si", 0.797, 0.5922, 0.7654], ["O", 0.0205, 0.796, 0.6022], ["O", 0.841, 0.1892, 0.8963], ["O", 0.7394, 0.3001, 0.8417], ["O", 0.5612, 0.731, 0.5312], ["Si", 0.7783, 0.0122, 0.4859], ["O", 0.3186, 0.3322, 0.7252], ["Si", 0.6602, 0.4811, 0.5752], ["Si", 0.1176, 0.2027, 0.5243], ["O", 0.9302, 0.5713, 0.9382], ["O", 0.0702, 0.4436, 0.7101], ["O", 0.2592, 0.1265, 0.9065], ["O", 0.3921, 0.6351, 0.5661], ["Si", 0.2552, 0.6885, 0.8439], ["Si", 0.2668, 0.6329, 0.5836], ["Si", 0.5598, 0.344, 0.7669], ["O", 0.4587, 0.4466, 0.4946], ["O", 0.2267, 0.7797, 0.934], ["O", 0.6746, 0.5004, 0.8577], ["O", 0.9044, 0.0664, 0.6744], ["O", 0.354, 0.1683, 0.5949], ["O", 0.599, 0.7673, 0.7058], ["O", 0.0979, 0.9785, 0.8915], ["O", 0.4625, 0.1045, 0.8822], ["O", 0.3523, 0.1793, 0.67], ["O", 0.9948, 0.2513, 0.5275], ["Si", 0.0611, 0.2583, 0.8313], ["O", 0.8292, 0.7194, 0.7725], ["O", 0.8713, 0.717, 0.6456], ["O", 0.443, 0.7742, 0.6512], ["Si", 0.351, 0.4323, 0.7521], ["Si", 0.656, 0.9801, 0.7356], ["O", 0.0366, 0.4985, 0.5717], ["Si", 0.072, 0.5739, 0.5354], ["O", 0.7637, 0.4098, 0.5865], ["Si", 0.4695, 0.3697, 0.5319], ["Si", 0.7777, 0.7853, 0.6233], ["O", 0.8774, 0.093, 0.4958], ["O", 0.2445, 0.7534, 0.7317], ["O", 0.6843, 0.8751, 0.7612], ["O", 0.807, 0.5273, 0.8046], ["O", 0.5019, 0.2273, 0.7584], ["Si", 0.0195, 0.5284, 0.7409], ["O", 0.8156, 0.9815, 0.9221], ["O", 0.8354, 0.7682, 0.9449], ["Si", 0.7856, 0.836, 0.787], ["O", 0.326, 0.9788, 0.6332], ["Si", 0.8044, 0.0632, 0.8861], ["O", 0.3794, 0.3035, 0.9037], ["O", 0.0736, 0.1557, 0.8593], ["Si", 0.9375, 0.1605, 0.7056], ["O", 0.315, 0.3918, 0.7954], ["O", 0.5773, 0.6967, 0.8503], ["Si", 0.6343, 0.3732, 0.8503], ["O", 0.0622, 0.9963, 0.809], ["O", 0.5419, 0.9124, 0.852], ["Si", 0.8718, 0.217, 0.5157], ["Al", 0.5624, 0.4569, 0.6567], ["Al", 0.1314, 0.8224, 0.8994], ["O", 0.7864, 0.2034, 0.5502], ["O", 0.1421, 0.3687, 0.8431], ["O", 0.6825, 0.0842, 0.4633], ["O", 0.8872, 0.5377, 0.7363], ["O", 0.6578, 0.7439, 0.6345], ["O", 0.1933, 0.6209, 0.544], ["O", 0.8482, 0.4108, 0.8926], ["Si", 0.3262, 0.675, 0.7571], ["O", 0.7574, 0.7436, 0.5017], ["O", 0.6198, 0.1303, 0.9888], ["O", 0.6708, 0.8322, 0.9022], ["O", 0.1554, 0.2034, 0.4792], ["O", 0.7605, 0.4553, 0.9614], ["O", 0.1453, 0.6726, 0.4555], ["O", 0.6074, 0.2542, 0.6109], ["O", 0.4414, 0.3824, 0.6649], ["O", 0.5314, 0.0946, 0.8136], ["O", 0.0631, 0.6531, 0.739], ["Si", 0.9033, 0.6877, 0.9156], ["O", 0.012, 0.7546, 0.9071], ["O", 0.7692, 0.7758, 0.5762], ["Si", 0.0907, 0.5032, 0.6141], ["O", 0.3131, 0.2168, 0.8404], ["O", 0.2185, 0.3397, 0.6642], ["O", 0.1874, 0.9863, 0.9584], ["O", 0.424, 0.2434, 0.5242], ["O", 0.0455, 0.6044, 0.6393], ["O", 0.2932, 0.5488, 0.7462], ["O", 0.1129, 0.0784, 0.5398], ["Si", 0.0214, 0.8014, 0.5556], ["Si", 0.3575, 0.1853, 0.8838], ["O", 0.4834, 0.4423, 0.7505], ["Si", 0.6143, 0.1606, 0.6428], ["O", 0.6872, 0.0928, 0.7603], ["O", 0.683, 0.4026, 0.6769], ["O", 0.5241, 0.0086, 0.7394], ["O", 0.3684, 0.7805, 0.5092], ["O", 0.1801, 0.7915, 0.8535], ["Si", 0.0867, 0.4998, 0.8282], ["Si", 0.9988, 0.9713, 0.7675], ["O", 0.2465, 0.5645, 0.9463], ["O", 0.0813, 0.9618, 0.4766], ["O", 0.2093, 0.2663, 0.5493], ["O", 0.8339, 0.2452, 0.7089], ["O", 0.5916, 0.6103, 0.9985], ["Si", 0.2449, 0.3009, 0.8151], ["O", 0.9971, 0.6843, 0.5358], ["O", 0.0452, 0.396, 0.6362], ["O", 0.2546, 0.745, 0.6076], ["Si", 0.6513, 0.657, 0.5117], ["O", 0.597, 0.3775, 0.548], ["O", 0.691, 0.901, 0.9743], ["O", 0.883, 0.9221, 0.7808], ["Al", 0.7034, 0.2853, 0.5766], ["O", 0.3986, 0.8898, 0.9903], ["O", 0.4367, 0.8491, 0.5769], ["Si", 0.8447, 0.2944, 0.8686], ["O", 0.3838, 0.3828, 0.5684], ["O", 0.067, 0.159, 0.943], ["O", 0.6126, 0.612, 0.9187], ["O", 0.6299, 0.2033, 0.6873], ["O", 0.0689, 0.8777, 0.7453], ["Si", 0.555, 0.0437, 0.8554], ["O", 0.3302, 0.6644, 0.8823], ["O", 0.9197, 0.8726, 0.5376], ["Si", 0.5702, 0.6519, 0.7269], ["Si", 0.3817, 0.0962, 0.6342], ["Al", 0.3565, 0.8441, 0.6188], ["O", 0.828, 0.6563, 0.8793], ["O", 0.5589, 0.3632, 0.8131], ["O", 0.8102, 0.9098, 0.6319], ["O", 0.3184, 0.7038, 0.8028], ["Si", 0.3401, 0.3086, 0.6789], ["Si", 0.5808, 0.5854, 0.8757], ["O", 0.9768, 0.086, 0.7437], ["O", 0.4842, 0.9584, 0.4883], ["O", 0.7282, 0.9434, 0.5216], ["Si", 0.7114, 0.2995, 0.7037], ["O", 0.8402, 0.9199, 0.4572], ["Si", 0.1531, 0.0724, 0.9268], ["O", 0.3303, 0.8711, 0.444], ["O", 0.0684, 0.7823, 0.6787], ["O", 0.4572, 0.6752, 0.749], ["Si", 0.0313, 0.031, 0.8525], ["Si", 0.1122, 0.7676, 0.7231], ["O", 0.7282, 0.0996, 0.6325], ["Si", 0.3366, 0.257, 0.5618], ["Al", 0.5258, 0.5795, 0.9557], ["Si", 0.149, 0.971, 0.5161], ["O", 0.4813, 0.4442, 0.9493], ["O", 0.0387, 0.236, 0.6911], ["O", 0.5815, 0.329, 0.8902], ["O", 0.0595, 0.4805, 0.7831], ["O", 0.9837, 0.5209, 0.8533], ["O", 0.0501, 0.5035, 0.497], ["O", 0.6783, 0.3379, 0.7479], ["O", 0.1414, 0.2381, 0.794], ["O", 0.5838, 0.5137, 0.6104], ["O", 0.7383, 0.833, 0.8307], ["Si", 0.0049, 0.7272, 0.642], ["O", 0.6809, 0.067, 0.8694], ["O", 0.4212, 0.6825, 0.9533], ["Si", 0.8754, 0.4501, 0.9397], ["O", 0.2783, 0.98, 0.5075], ["O", 0.6238, 0.6107, 0.4692], ["O", 0.9383, 0.2958, 0.8347], ["O", 0.821, 0.2927, 0.4815], ["Si", 0.4747, 0.3954, 0.9066], ["O", 0.1296, 0.8634, 0.542], ["O", 0.7149, 0.9747, 0.6946], ["Si", 0.7534, 0.8684, 0.9359], ["Si", 0.5565, 0.7287, 0.663], ["Si", 0.0924, 0.351, 0.6769], ["Si", 0.7946, 0.8361, 0.5366], ["Si", 0.3667, 0.8984, 0.4881], ["Si", 0.4385, 0.7495, 0.5479], ["Si", 0.5554, 0.1108, 0.7684], ["O", 0.6702, 0.5945, 0.7489], ["Al", 0.8404, 0.5384, 0.8528], ["O", 0.6914, 0.5699, 0.5427], ["O", 0.2218, 0.5286, 0.6095], ["O", 0.5477, 0.595, 0.682], ["O", 0.5132, 0.0785, 0.6385], ["O", 0.9005, 0.0239, 0.8564], ["O", 0.1874, 0.576, 0.8364], ["Si", 0.7918, 0.0136, 0.659], ["O", 0.9573, 0.3602, 0.9557], ["Si", 0.6326, 0.8162, 0.8584]]}, "definitions": "The barrier for holes is the channel's valence edge less the insulator's, and that for electrons is the insulator's conduction edge less the channel's. By our own rule, the glass's valence edge passes over one filled level for every 20 anions, which in oxides usually puts it 0.2 to 0.7 eV under the highest, and with nitrogen can put it further. Its conduction edge passes over up to as many empty levels that are spread over fewer than ten atoms.", "run_times": ["r²SCAN and HSE06 on the channel's crystal in our DFT code (8 atoms): 64 s on 16 vCPUs (AMD EPYC).", "melt, quench and vibrations of the glass with PET-MAD, 6 runs (118 atoms): 2,426 to 2,746 s each on 4 vCPUs (AMD EPYC).", "r²SCAN relaxation of the glass in our DFT code, 6 runs (118 atoms): 82 to 181 s each on 16 vCPUs (AMD EPYC, Intel Xeon).", "levels of the glass in our DFT code, once with HSE06 and twice with dielectric-dependent PBE0, 6 runs (118 atoms): 219 to 574 s each on 16 vCPUs (AMD EPYC, Intel Xeon).", "melt and quench of the insulator on the channel with PET-MAD, 10 runs (277 atoms): 656 to 2,499 s each on 16 vCPUs (AMD EPYC, Intel Xeon).", "r²SCAN relaxation of the stack in our DFT code, 10 runs (277 atoms): 519 to 1,023 s each on 16 vCPUs (Intel Xeon)."]}